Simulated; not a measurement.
{"formula": "Fe2CoGe", "space_group": "F-43m", "property": "vacancy", "of": {"defect": "Fe vacancy", "site": ["Fe", "4a", 0, 0, 0], "charge": 0}, "method": {"name": "r²SCAN supercell, relaxed in a fixed cell", "program": "dft", "known_error": "In 25 pure metals the vacancy's energy was 0.3 eV from the measured one on average and up to 1.1 eV off; no alloy or metallic compound was checked, and of magnetic compounds only two oxides, whose O vacancies were 0.3 and 0.9 eV too high."}, "notes": ["It is in a ferromagnetic supercell of 64 atoms that repeats every 9.9 Å.", "In the compound the chemical potential of Fe is at most its element's, and wherever it is lower, the vacancy costs less by as much.", "An element's sites are numbered in the order in which the structure lists them.", "The remaining notes are on the crystal's structure and ground state.", "r²SCAN puts the magnetic metals Cr, Fe and Co too low in energy beside many of their compounds, so one that has been made can seem unstable, most of all where that element is among its competing phases.", "r²SCAN can give a metal moments that are too large, or that the real one lacks, and can choose the wrong order."], "structure": {"cell": {"a": 5.692}, "sites": [["Fe", "4a", 0, 0, 0], ["Fe", "4c", 0.25, 0.25, 0.25], ["Co", "4b", 0.5, 0.5, 0.5], ["Ge", "4d", 0.75, 0.75, 0.75]], "relaxed_in": "r²SCAN", "starting_structure": "a calculated one from the Materials Cloud three-dimensional crystals database, as copied in the data set Massive Atomic Diversity"}, "values": {"formation_energy_with_its_atom_put_in_its_element_eV": 0.15, "the_same_with_no_atom_moved_eV": 0.37, "element_as": "ferromagnetic bcc Fe (space group Im-3m)", "change_of_net_moment_muB": -0.8}, "ground_state": {"method": "r²SCAN", "program": "dft", "energy_above_hull_meV_per_atom": 47, "magnetic_order": "ferromagnetic"}, "notes_on_the_results": {"notes": ["Of the sites that DFT relaxed, the cheapest is Fe1.", "Relaxing moves the nearest atoms: 4 Fe by 0.05 Å inwards on average; 4 Ge by 0.12 Å inwards on average; 6 Co by 0.03 Å outwards on average.", "A learned potential (PET-OMat) gave DFT its first guesses, and found no other low minimum by pushing the atoms around this vacancy. Also relaxed: Fe2, 1.00 eV higher (its largest move is Fe's 0.18 Å). That comparison is only on the relaxation's coarser k-points."]}, "run_times": {"this_property": ["The learned potential PET-OMat, relaxations of a supercell with a vacancy (63 atoms, 2 defect positions): 35 s on 16 vCPUs (Intel Xeon).", "r²SCAN relaxation in a fixed cell, 3 runs (3×3×3 k-mesh, spin-polarised): from 1.7 min (63 atoms, 4 steps) to 1.8 min (63 atoms, 5 steps) on 16 vCPUs (AMD EPYC), summing to 5.2 min.", "r²SCAN single point, 2 runs (4 atoms, spin-polarised): 7 s (432 k-points) and 16 s (3,456 k-points) on 4 vCPUs (AMD EPYC).", "r²SCAN single point, 3 runs (63 atoms, spin-polarised): from 56 s (3×3×3 k-mesh) to 4.0 min (6×6×6 k-mesh) on 16 vCPUs (AMD EPYC), summing to 6.2 min.", "Together these used 3.2 vCPU-hours.", "Its runs, timed or not, include those on the perfect crystal, but not any shared ones behind its element's energy."]}}